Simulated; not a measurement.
{"formula": "Y2ScAlO6", "space_group": "P2_1/c", "property": "spin–orbit splittings at the band edges", "method": {"name": "r²SCAN with spin–orbit coupling", "program": "dft", "known_error": "In our tests on 11 semiconductors with no atom heavier than tellurium, r²SCAN's split-off energies were typically 5% under the measured ones (in Carrier and Wei, arXiv:cond-mat/0403409), while its gaps are usually too narrow, and its spin splittings have had only one test against measurement (Sakano et al., arXiv:1205.3005)."}, "notes": ["The bands, and so the gap, were made self-consistent with spin–orbit coupling, with no atom moved.", "The crystal has an inversion, which with time reversal keeps every level twofold, so no band's spins are split.", "Coordinates of k are in the reciprocal axes of the conventional cell.", "The remaining notes are on the crystal's structure and ground state.", "The gap in r²SCAN is typically 20 to 30% too narrow, by our tests."], "values": {"r²SCAN_gap_without_the_coupling_eV": 5.09, "r²SCAN_gap_with_the_coupling_eV": 5.09, "valence_top_at": "Γ", "conduction_bottom_at": "zone-boundary point k = (0.5, 0, 0)", "valence_spin_splitting_meV": 0, "valence_spin_splitting_coefficient_α_eV_Å": 0, "conduction_spin_splitting_meV": 0, "conduction_spin_splitting_coefficient_α_eV_Å": 0}, "structure": {"cell": {"a": 5.293, "b": 5.548, "c": 9.266, "beta": 124.55}, "sites": [["Y", "4e", 0.2666, 0.062, 0.7498], ["Sc", "2a", 0, 0, 0], ["Al", "2d", 0.5, 0, 0.5], ["O", "4e", 0.1537, 0.039, 0.2617], ["O", "4e", 0.2624, 0.6884, 0.0544], ["O", "4e", 0.3736, 0.2083, 0.0584]], "relaxed_in": "r²SCAN", "starting_structure": "a calculated one from the Alexandria database"}, "ground_state": {"method": "r²SCAN", "program": "dft", "energy_above_hull_meV_per_atom": 31, "magnetic_order": "none"}, "notes_on_the_results": {"notes": ["Without the coupling, neither edge is a threefold level that lies clear of the other bands, so no split-off energy is given."]}, "run_times": {"this_property": ["r²SCAN+SOC single point with band energies (20 atoms, 48 k-points, with a search for the band edges over many further k-points): 17 s on 16 vCPUs (AMD EPYC)."]}}